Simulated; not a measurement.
{"formula": "Bi(HSeO3)(SeO3)", "space_group": "Cc", "property": "refractive index and optical absorption", "method": {"name": "r²SCAN with spin–orbit coupling, by independent particles, with the shift that would give HSE06's gap without the coupling, and without excitons, local fields or phonons", "program": "dft", "known_error": "In our tests it missed 15 measured gaps of compounds of Tl, Pb or Bi by 0.4 eV on average, mostly too low, and eight refractive indices were 4% too high."}, "notes": ["Each transition is smeared by 0.1 eV, which limits how well an onset is placed.", "Local fields would lower the index and the absorption most for light polarised perpendicular to its layers. In our tests on four layered semiconductors, that index less the one within the layers was 0.2 to 0.6 too high, so a large birefringence may be half the real one, and a small one many times too small or of the wrong sign.", "The remaining notes are on the crystal's structure and ground state.", "Without spin–orbit coupling, a wide gap in r²SCAN+rVV10 of an oxide of Bi is typically within about 10% of the measured edge of absorption.", "With spin–orbit coupling a gap in r²SCAN+rVV10 is usually too narrow, so it needn't be nearer the real one than the gap without."], "caution": "The crystal's structure or ground state is in some doubt; see the notes after the results.", "structure": {"cell": {"a": 5.483, "b": 7.547, "c": 13.939, "beta": 89.24}, "sites": [["Bi", "4a", 0, 0.1936, 0], ["H", "4a", -0.0843, 0.1082, 0.7994], ["Se", "4a", 0.456, 0.0667, 0.1404], ["Se", "4a", 0.478, 0.3081, 0.822], ["O", "4a", 0.2599, 0.2468, 0.3576], ["O", "4a", 0.2215, 0.3257, 0.6235], ["O", "4a", 0.3267, 0.3543, 0.9256], ["O", "4a", 0.2435, 0.2313, 0.1299], ["O", "4a", 0.4093, -0.0261, 0.0276], ["O", "4a", 0.5592, 0.5278, 0.789]], "relaxed_in": "r²SCAN+rVV10", "starting_structure": "a calculated one from the Materials Project"}, "values": {"refractive_index_at_long_wavelengths": 1.99, "electronic_permittivity": 3.96, "refractive_index_at_589_nm": 2.05, "refractive_index_at_589_nm_by_polarisation": {"at 8° from c": 2.0, "along b": 2.0, "nearly perpendicular to the bc plane": 2.14}, "birefringence_at_long_wavelengths": 0.129, "birefringence_at_589_nm": 0.145, "abbe_number": 24, "onset_of_direct_absorption_at_1_per_μm_eV": 4.3, "onset_above_band_gap_eV": 0.18, "onset_of_direct_absorption_at_10_per_μm_eV": 4.56, "direct_absorption_at_589_nm_per_μm": 0, "efficiency_of_an_ideal_solar_cell_0.5_μm_thick_by_direct_absorption_percent": 0.0}, "ground_state": {"method": "r²SCAN+rVV10", "program": "dft", "energy_above_hull_meV_per_atom": 27, "magnetic_order": "none"}, "notes_on_the_results": {"notes": ["Every transition is moved up by 0.85 eV, which without the coupling would make the least direct gap 4.99 eV, as in HSE06. The coupling narrows r²SCAN's least direct gap by 0.69 eV, to 3.45 eV, which the shift makes 4.30 eV. It narrows r²SCAN's band gap by 0.76 eV, and the same change turns the 4.88 eV in HSE06 into 4.12 eV.", "All polarisations reach 1 per μm together, at 4.30 eV.", "Up to 11 eV, the mean ε₂, smoothed, has a peak of 4.8 at 6.9 eV.", "Without the coupling, by the same functional and shift, absorption would reach 1 per μm at 5.03 eV, which is 0.15 eV above its band gap of 4.88 eV; the spread between polarisations would be 0.08 eV; the index at 589 nm would be 2.01; the Abbe number would be 28.7; a film's efficiency would be 0.0%.", "The remaining notes are on the crystal's structure and ground state.", "The crystal's relaxation moved far from the starting structure."]}, "run_times": {"this_property": ["r²SCAN single point (20 atoms, 30 k-points): 12 s on 4 vCPUs (Intel Xeon).", "r²SCAN single point (20 atoms, 144 k-points): 11 s on 16 vCPUs (Intel Xeon).", "r²SCAN single point with band energies, 2 runs (20 atoms, 30 k-points): 17 s (bands at 45 k-points) and 68 s (bands at 79 k-points) on 16 vCPUs (Intel Xeon).", "r²SCAN single point with band energies (20 atoms, 30 k-points, bands at 15 k-points): 22 s on 4 vCPUs (Intel Xeon).", "HSE06 single point with band energies (20 atoms, 30 k-points, bands at 4 k-points): 15 min on 16 vCPUs (Intel Xeon).", "r²SCAN+SOC single point with band energies (20 atoms, 30 k-points, with a search for the band edges): 12 min on 16 vCPUs (Intel Xeon).", "r²SCAN+SOC single point with independent-particle optics (20 atoms, 48 k-points, 384-point k-mesh for the optics, 124 empty bands): 24 min on 16 vCPUs (Intel Xeon).", "r²SCAN single point with independent-particle optics (20 atoms, 48 k-points, 384-point k-mesh for the optics, 62 empty bands): 2.4 min on 16 vCPUs (AMD EPYC).", "r²SCAN single point with independent-particle optics (20 atoms, 50 k-points, 62 empty bands): 13 min on 4 vCPUs (Intel Xeon).", "Together these used 15 vCPU-hours."]}}